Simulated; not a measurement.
{"formula": "Ca2PtIrO6", "space_group": "C2/m", "property": "magnetic ordering temperature, exchange couplings and magnons", "method": {"name": "r²SCAN fit to collinear orders' energies, with a classical Monte Carlo", "program": "The DFT code and UppASD 6.0.2", "known_error": "On insulators in our tests, it came within a quarter of the measured ordering temperature for 8 of 17, and was mostly too high."}, "notes": ["These values belong to the calculated collinear order, which may well not be the real one, and another order would have others.", "The couplings are from the energies of collinear orders, with the relaxed crystal held. 16 runs were made, in cells of up to 40 atoms. The k-meshes have 40 to 100 points.", "The model leaves out anisotropy, which can hold a collinear order against a small gain.", "The Curie–Weiss temperature is much rougher than an ordering temperature, and can have the wrong sign where couplings compete.", "A coupling's neighbours are the number of such pairs that an atom of its first site has, on average.", "With the same couplings, quantum spins S would have mean-field and Curie–Weiss temperatures (S + 1)/S times as large as these classical ones.", "The values leave out spin–orbit coupling.", "The remaining notes are on the crystal's structure and ground state.", "The magnetic orders were compared without spin–orbit coupling, which is strong on Ir, and can change which is lowest.", "r²SCAN can choose the wrong magnetic order, or give one to a crystal that really has none."], "caution": "Some of these results are doubtful; see the notes after them.", "structure": {"cell": {"a": 9.856, "b": 3.161, "c": 7.297, "beta": 90.15}, "sites": [["Ca", "4i", 0.2482, 0, 0.2546], ["Pt", "2a", 0, 0, 0], ["Ir", "2c", 0, 0, 0.5], ["O", "4i", 0.0807, 0, 0.7463], ["O", "4i", 0.3712, 0, 0.9552], ["O", "4i", 0.3744, 0, 0.5511]], "relaxed_in": "r²SCAN", "starting_structure": "a calculated one from the Materials Project"}, "values": {"neel_temperature_K": null, "mean_field_temperature_K": null, "curie_weiss_temperature_K": -66, "model_keeps_the_order": false, "magnon_bandwidth_meV": null, "mean_spins_with_what_they_induce_μB": {"Ir": 1.0}, "chief_couplings": [{"pair": "Ir–Ir", "distance_Å": 3.16, "neighbours": 2, "spins": "half opposed", "J_meV": -5.41}, {"pair": "Ir–Ir", "distance_Å": 6.84, "neighbours": 4, "spins": "75% opposed", "J_meV": 0.37}, {"pair": "Ir–Ir", "distance_Å": 7.3, "neighbours": 2, "spins": "opposed", "J_meV": -3.91}]}, "ground_state": {"method": "r²SCAN", "program": "dft", "energy_above_hull_meV_per_atom": 5, "magnetic_order": "antiferromagnetic"}, "notes_on_the_results": {"notes": ["They are fitted to E = −Σ J e·e over pairs of unit vectors, so a positive J favours parallel spins. There are 5 couplings, out to 7.3 Å, which take in those of longer bonds. Of the couplings, 2 are too small to tell from none, and taken as none. The fit misses the energies by 0.63 meV per spin, where those energies span 19 meV per spin. So large a misfit could hide weak couplings that matter, so the results are rough. One of the orders lies 5.6 meV per spin below the calculated order.", "All of one atom's couplings add up to: Ir +7.08 meV. In such a sum each counts as positive where it favours this order. In the model, parallel spins lie 12 meV per spin above this order, with the structure held.", "Cooled in UppASD, the model ends in a spiral or canted state, 5.9 meV per spin below this order. That gain is 62.4% of the cooled state's energy. In that state the Ir–Ir pairs at 3.16 Å that are parallel in this order have a mean cosine of −0.99, and the Ir–Ir pairs at 6.84 Å that are opposed in this order have a mean cosine of +0.25.", "In a classical Monte Carlo (UppASD) the cooled state orders at 35 K, against 72 K in mean field. Since that state isn't the collinear order that was calculated, neither of its temperatures is given as a value. In one direction its order has next to no stiffness, since its layers or chains are hardly coupled or since couplings cancel, and a lone layer or chain of such spins never quite orders. So the Monte Carlo's figure is only an estimate: the temperature at which the order spreads across the finite sample that was simulated, or across one of its layers. Whether and where the real crystal orders would depend on its anisotropy and on quantum fluctuations, which are left out.", "The remaining notes are on the crystal's structure and ground state.", "The ground state's band edges weren't searched for again with spin–orbit coupling, so its gap with that may be too wide.", "Without a U, the gap in r²SCAN of a compound with moments on an open d shell can be several times too narrow."]}, "run_times": {"this_property": ["r²SCAN single point, 16 runs (spin-polarised): from 8 s (20 atoms, 81 k-points) to 39 s (40 atoms, 54 k-points) on 16 vCPUs (AMD EPYC), summing to 5.3 min.", "UppASD, classical Heisenberg Monte Carlo temperature scan with the model's ground state (4 spins and 16 couplings per cell, supercells of some thousands of spins): 49 s on 16 vCPUs (AMD EPYC).", "Together these used 98 vCPU-minutes."]}}